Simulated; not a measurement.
{"formula": "Ba2Rh3IrO12", "space_group": "R3m", "property": "magnetic ground state among collinear orders", "method": {"name": "r²SCAN", "program": "The DFT code, and the DFT code for spin–orbit coupling, in r²SCAN's locally collinear form", "known_error": "On oxides and halides that come out as metals without a U in our tests, it told rightly whether a magnet has a net moment or is an antiferromagnet in 25 of 44, and gave moments to 32 of 38 that have no magnetic order. Its competing phases and elements may have used any of our builds. Put on one zero, their energies agreed within 0.13 meV per atom in nine of ten, but about one magnetic run in fifty ended in another state."}, "notes": ["The moments are spins alone, and a site's is that within a sphere whose radius is about 0.4 of its atom's shortest bond. That holds only a third to three quarters of a 4d or 5d ion's spin.", "A label such as O4 counts that element's sites, in the structure's order.", "The values with spin–orbit coupling rest on a further run, with no atom moved and the spins started along c. All the others leave it out.", "Without a U, r²SCAN can turn an insulating oxide or halide with moments into a metal.", "The magnetic orders were compared without spin–orbit coupling, which is strong on Rh and Ir, and can change which is lowest.", "r²SCAN can give a metal moments that are too large, or that the real one lacks, and can choose the wrong order."], "caution": "Some of these results are doubtful; see the notes after them.", "values": {"magnetic_order": "ferrimagnetic", "kind_of_order_is_decided_in_this_method": false, "net_moment_μB_per_formula_unit": 3.72, "magnetisation_T": 0.17, "site_moments_μB": {"Rh": 0.7, "Ir": -0.4, "O4": 0.06, "O3": 0.3, "O2": 0.17}, "spin_polarisation_at_fermi_level_percent": -54, "with_spin_orbit": {"sizes_of_spin_moments_μB": {"Rh": 0.69, "Ir": 0.36, "O": {"from": 0.02, "to": 0.3}}, "net_spin_moment_μB_per_formula_unit": 3.75}, "without_it_on_the_same_k_points": {"sizes_of_spin_moments_μB": {"Rh": 0.71, "Ir": 0.43, "O": {"from": 0.03, "to": 0.3}}, "net_spin_moment_μB_per_formula_unit": 3.73}, "list_of_orders_from_another_structure_or_filling": [{"order": "the ground state's order (spins opposed in none of the Rh–Rh pairs at 3.50 Å, all of the Ir–Rh pairs at 3.52 Å and none of the Rh–Rh pairs at 6.12 Å)", "energy_meV_per_magnetic_atom": 0}, {"order": "spins opposed in 1/3 of the Rh–Rh pairs at 3.50 Å, 5/6 of the Ir–Rh pairs at 3.52 Å and 1/3 of the Rh–Rh pairs at 6.12 Å", "energy_meV_per_magnetic_atom": 13.0}, {"order": "spins opposed in none of the Rh–Rh pairs at 3.50 Å and all at 6.12 Å (no moment on Ir)", "energy_meV_per_magnetic_atom": 22}]}, "structure": {"cell": {"a": 7.055, "c": 17.383}, "sites": [["Ba", "3a", 0, 0, 0], ["Ba", "3a", 0, 0, 0.25], ["Rh", "9b", 0.1655, 0.8345, 0.4924], ["Ir", "3a", 0, 0, 0.6614], ["O", "9b", 0.1313, 0.8687, 0.6025], ["O", "9b", 0.1313, 0.8687, 0.86], ["O", "9b", 0.1932, 0.8068, 0.134], ["O", "9b", 0.2007, 0.7993, 0.3846]], "relaxed_in": "r²SCAN", "starting_structure": "a calculated one from the Alexandria database"}, "ground_state": {"method": "r²SCAN", "program": "The DFT code, and the DFT code for spin–orbit coupling, in r²SCAN's locally collinear form", "energy_above_hull_meV_per_atom": 94}, "notes_on_the_results": {"notes": ["By their coarse meshes of k-points, the list's energies can be several meV off.", "The runs in the list of orders had another structure, spin state or filling of the orbitals than the ground state, so their energies don't measure the coupling of its spins.", "The polarisation is averaged over about 0.1 eV, and is negative since it favours the minority spin.", "The crystal's relaxation began in space group R-3m with 18 atoms in the primitive cell, and didn't keep that symmetry.", "The magnetic order is undecided, since the lowest states are too close to rank with confidence. One of them has opposed spins and no net moment, and the values are for another. Spins are opposed in all of the Ir–Rh pairs at 3.52 Å and in none of the Rh–Rh pairs at 3.55 Å.", "This is the lowest state found from nine collinear starts. The list's distances and energies, per Rh or Ir atom, are from rougher runs with fewer k-points, on the structure to which parallel spins first relaxed. Some spins of a parallel start turned over by themselves, so there is no relaxed parallel state to compare with. The list leaves out further states, from +23 up.", "The state that parallel spins led to gains 18.1 meV per Rh or Ir atom by a distortion that changes the crystal's symmetry, to which an opposed order led.", "It isn't a half-metal: the majority spin has a gap of 0.14 eV, but the Fermi level lies 0.10 eV below it.", "With spin–orbit coupling, Ir's spin density can point many ways within each atom, and r²SCAN has no unique form for that. The run with it takes the locally collinear form, which follows the spin's direction at each point. The gap and Ir's spin can depend strongly on that choice, and on the code. The projected form, which is the DFT code's default and takes only the spin along one axis, tends to give narrower gaps, and the multicollinear form wider ones. None is known to be the most accurate.", "The integral of the spin density's size, whatever its direction, is 5.16 μB per formula unit with the coupling and 5.38 without it."]}}